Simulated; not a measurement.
{"formula": "BaNb(PO4)2", "space_group": "C2/m", "property": "pair of antisites", "of": {"defect": "Ba and Nb on each other's sites", "charge": 0}, "method": {"name": "r²SCAN supercell, relaxed in a fixed cell", "program": "dft", "known_error": "It wasn't checked against measurement; in our tests larger cells changed it by up to 0.52 eV, and may change it by more where the two atoms aren't neighbours or leave their sites."}, "notes": ["Only the neutral defect was calculated, though in a crystal with a gap a charged one may cost less.", "The remaining notes are on the crystal's structure and ground state.", "r²SCAN can choose the wrong magnetic order, or give one to a crystal that really has none."], "caution": "Some of these results are doubtful; see the notes after them.", "structure": {"cell": {"a": 8.402, "b": 5.304, "c": 7.913, "beta": 95.05}, "sites": [["Ba", "2a", 0, 0, 0], ["Nb", "2c", 0, 0, 0.5], ["P", "4i", 0.3668, 0, 0.7167], ["O", "4i", 0.2285, 0, 0.5732], ["O", "4i", 0.3106, 0, 0.8927], ["O", "8j", 0.0331, 0.2607, 0.3081]], "relaxed_in": "r²SCAN", "starting_structure": "a calculated one, made by putting other elements into a structure from the Materials Project or the Crystallography Open Database and relaxing it with the learned potential PET-OMat"}, "values": {"energy_to_exchange_two_nearby_atoms_eV": null}, "ground_state": {"method": "r²SCAN", "program": "dft", "energy_above_hull_meV_per_atom": 13, "magnetic_order": "antiferromagnetic"}, "notes_on_the_results": {"notes": ["Those differ slightly, which adds to the error of any difference between the runs, and can by itself fail a check.", "Its energy isn't settled. With both atoms back on their own sites, the supercell doesn't return to the crystal's state, but stays 2.31 eV above it. It changes the moments of atoms over 5.0 Å away by up to 0.5 μB, so the supercell has left the crystal's magnetic state. In a supercell of 96 atoms that repeats every 10.6 Å, the calculation gave 4.73 eV for the exchange of Ba–Nb (3.96 Å). Relaxed again without the swap, the supercell stays 2.31 eV above the undistorted crystal, so the swap is set against the undistorted one, with only 0.05 eV taken off for that. The cell's net moment changed by 2.00 μB. A lone swap's energy in this crystal may be very different, so nothing here counts as a value. A learned potential (PET-OMat) gave DFT its first guess.", "The remaining notes are on the crystal's structure and ground state.", "Without a U, the gap in r²SCAN of a compound with moments on an open d shell can be several times too narrow."]}, "run_times": {"this_property": ["The learned potential PET-OMat, relaxations of a supercell with an antisite pair (96 atoms, 1 defect position): 8.4 min on 16 vCPUs (AMD EPYC).", "r²SCAN relaxation in a fixed cell, 4 runs (96 atoms, 8 k-points, spin-polarised): from 98 s (6 steps) to 4.0 min (11 steps) on 16 vCPUs, summing to 11 min.", "r²SCAN single point, 6 runs (spin-polarised): from 11 s (24 atoms, 32 k-points) to 4.4 min (96 atoms, 36 k-points) on 16 vCPUs (AMD EPYC), summing to 12 min.", "r²SCAN relaxation in a fixed cell (96 atoms, 8 k-points, spin-polarised, 21 steps): 61 min on 16 vCPUs (AMD EPYC).", "Together these used 25 vCPU-hours.", "Its runs, timed or not, include those on the perfect crystal."]}}